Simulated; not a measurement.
{"formula": "Li3AlMo2O6(AsO4)2", "space_group": "P-1", "property": "effective masses", "method": {"name": "r²SCAN without spin–orbit coupling or phonons, as the bare bands' conductivity masses, averaged over each edge's carriers at 300 K", "program": "The DFT code and BoltzTraP2 26.3.1"}, "notes": ["A carrier's mass is the harmonic mean over directions.", "The distance to the next band is the least at one k-point, among the states within 0.1 eV of the edge.", "Coordinates of k are in the reciprocal axes of the conventional cell.", "The remaining notes are on the crystal's structure and ground state.", "In a wide-gap oxide of Ti, V, Nb, Ta, Mo or W, the gap in r²SCAN is typically 0 to 15% below the measured edge of absorption, by our tests."], "caution": "Some of these results are doubtful; see the notes after them.", "values": {"electron_mass_mₑ": 4.8, "electron_masses_by_direction_mₑ": {"at 23° from [1−11]": 3.0, "at 27° from the normal to the bc plane": 5.3, "at 10° from [1−1−1]": 8.8}, "electron_density_of_states_mass_mₑ": 4.8, "effective_density_of_conduction_states_at_300_K_per_cm3": 2.7e+20, "conduction_bottom_at": "zone-boundary point k = (0.5, 0, 0)", "distance_to_the_next_conduction_band_eV": 0.07, "hole_mass_mₑ": 4.9, "hole_masses_by_direction_mₑ": {"at 4° from b": 2.0, "at 9° from the normal to the bc plane": 12, "at 11° from c": 23}, "hole_density_of_states_mass_mₑ": 7.5, "effective_density_of_valence_states_at_300_K_per_cm3": 5.1e+20, "valence_top_at": "zone-boundary point k = (0.5, 0, 0)", "distance_to_the_next_valence_band_eV": 0.01}, "structure": {"cell": {"a": 5.182, "b": 5.42, "c": 9.443, "alpha": 96.63, "beta": 101.77, "gamma": 106.2}, "sites": [["Li", "1a", 0, 0, 0], ["Li", "2i", 0.1856, 0.8851, 0.319], ["Al", "1h", 0.5, 0.5, 0.5], ["Mo", "2i", 0.4973, 0.3372, 0.8536], ["As", "2i", 0.1531, 0.7269, 0.677], ["O", "2i", 0.128, 0.3043, 0.4579], ["O", "2i", 0.133, 0.4779, 0.7684], ["O", "2i", 0.1596, 0.0033, 0.7911], ["O", "2i", 0.2788, 0.8337, 0.0927], ["O", "2i", 0.3241, 0.337, 0.038], ["O", "2i", 0.4349, 0.7922, 0.6068], ["O", "2i", 0.4449, 0.638, 0.3245]], "relaxed_in": "r²SCAN", "starting_structure": "a measured one from the Crystallography Open Database"}, "ground_state": {"method": "r²SCAN", "program": "dft", "energy_above_hull_meV_per_atom": 2, "magnetic_order": "none"}, "notes_on_the_results": {"on_the_method": {"known_error": "We have no test on bands as narrow as its electrons' and holes', whose masses depend strongly on the functional, and whose real carriers often hop as small polarons."}}, "run_times": {"this_property": ["r²SCAN single point with band energies, 5 runs (22 atoms, 40 k-points): from 12 s (bands at 103 k-points) to 27 s (bands at 320 k-points) on 16 vCPUs (AMD EPYC), summing to 85 s.", "r²SCAN single point with band energies (22 atoms, 40 k-points, bands at 1 k-point): 12 s on 4 vCPUs (AMD EPYC).", "BoltzTraP2, band interpolation and Boltzmann transport (22 atoms, 10 bands, 473 irreducible k-points): 11 s on 4 vCPUs (AMD EPYC).", "Together these used 24 vCPU-minutes."]}}